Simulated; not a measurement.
{"formula": "ScRuSn", "space_group": "I4/mmm", "property": "Mössbauer parameters", "of": {"nucleus": "119Sn"}, "method": {"name": "r²SCAN", "program": "dft", "known_error": "In our tests its isomer shifts missed 27 measured ones by 0.12 mm/s on average, and its splittings were typically a quarter off, and too large for tin(II)."}, "notes": ["The parameters are for atoms at rest. Velocities are for the γ ray of 23.87 keV. The splitting has the sign of eQVzz, for the excited level's tabulated quadrupole moment Q of −132 mb (Stone, IAEA, INDC(NDS)-0833, 2021).", "The isomer shift is against CaSnO₃ or SnO₂, from the density at the nucleus by a straight line that is fitted to the measured shifts of 27 sites. How well it ranks similar crystals hasn't been tested.", "Spin–orbit coupling is left out, which can move the gradients at and beside Sn. In our tests it moved some heavy elements' by next to nothing, and Bi's in Bi₂Se₃ by over half."], "values": {"sites": {"Sn": {"isomer_shift_mm_per_s": 1.75, "quadrupole_splitting_mm_per_s": 0.12, "Vzz_1e21_V_per_m2": -1.49, "asymmetry": 0, "Vzz_axis": "along c"}}}, "structure": {"cell": {"a": 4.322, "c": 13.078}, "sites": [["Sc", "4e", 0, 0, 0.1294], ["Ru", "4c", 0, 0.5, 0], ["Sn", "4e", 0, 0, 0.371]], "relaxed_in": "r²SCAN", "starting_structure": "a calculated one from the Open Quantum Materials Database"}, "ground_state": {"method": "r²SCAN", "program": "dft", "energy_above_hull_meV_per_atom": 0, "magnetic_order": "none"}, "notes_on_the_results": {"notes": ["By Löwdin's projections, Sn's valence shell holds 1.42 s and 3.07 p electrons, of which the p orbital along the axis of Vzz holds 1.05 electrons, and the two across it 1.01 each on average. These counts move charge from anions to cations, so they compare only between sites with like neighbours, and to about 0.03 electron. In our tests an imbalance of under 0.2 electron followed the gradient poorly. In a few test crystals an s electron was worth about +3.6 mm/s of shift, and a p electron −0.4."]}, "run_times": {"this_property": ["r²SCAN single point with electric field gradients (6 atoms, 3,200 k-points): 14 s on 16 vCPUs (Intel Xeon).", "r²SCAN single point with electric field gradients (6 atoms, 1,728 k-points): 23 s on 4 vCPUs (AMD EPYC).", "r²SCAN single point (6 atoms, 800 k-points): 19 s on 4 vCPUs (AMD EPYC).", "Together these used 6.5 vCPU-minutes."]}}